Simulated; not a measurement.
{"formula": "Cs2LiScI6", "space_group": "P-3m1", "property": "refractive index and optical absorption", "method": {"name": "r²SCAN+rVV10 by independent particles, moved to HSE06's gap, without excitons, local fields, phonons or spin–orbit coupling", "program": "dft", "known_error": "In our tests on 54 crystals with direct gaps over 1.2 eV, it missed the refractive index measured below the gap by 3% on average, while Abbe numbers were about a quarter too high, and absorption near the edge was often only half the measured."}, "notes": ["If p, d or f levels of I form a band edge, spin–orbit coupling mixes them, which can brighten a weak or forbidden transition, though not one that parity forbids, and can shrink the spread between polarisations.", "The onsets share the error of HSE06's gap. In our tests on 150 semiconductors to which it gave 1 to 4 eV, HSE06 missed the measured gap by 0.3 eV on average, and was up to about 1 eV too narrow in ionic ones.", "The remaining notes are on the crystal's structure and ground state.", "The gap of a halide in r²SCAN+rVV10 is typically 25 to 35% too narrow, by our tests."], "caution": "Some of these results are doubtful; see the notes after them.", "structure": {"cell": {"a": 8.154, "c": 6.892}, "sites": [["Cs", "2d", "1/3", "2/3", 0.2553], ["Li", "1a", 0, 0, 0], ["Sc", "1b", 0, 0, 0.5], ["I", "6i", 0.166, 0.834, 0.7437]], "relaxed_in": "r²SCAN+rVV10", "starting_structure": "a calculated one from the Materials Cloud three-dimensional crystals database, as copied in the data set Massive Atomic Diversity"}, "values": {"refractive_index_at_long_wavelengths": 1.99, "electronic_permittivity": 3.98, "refractive_index_at_589_nm": 2.08, "refractive_index_at_589_nm_by_polarisation": {"across c": 2.08, "along c": 2.09}, "birefringence_at_long_wavelengths": 0.006, "birefringence_at_589_nm": 0.011, "abbe_number": 14, "onset_of_direct_absorption_at_1_per_μm_eV": 3.54, "onset_above_band_gap_eV": 0.27, "onset_of_direct_absorption_at_10_per_μm_eV": 3.65, "direct_absorption_at_589_nm_per_μm": 0, "efficiency_of_an_ideal_solar_cell_0.5_μm_thick_by_direct_absorption_percent": 1.1}, "ground_state": {"method": "r²SCAN+rVV10", "program": "dft", "energy_above_hull_meV_per_atom": 0, "magnetic_order": "none"}, "notes_on_the_results": {"notes": ["Every transition is moved up by 0.79 eV, which makes the least direct gap 3.27 eV, as in HSE06. That is also its band gap.", "The transition across r²SCAN+rVV10's least direct gap, at Γ, is forbidden or nearly so: its Kane energy 2|p|²/m is under 0.01 eV. The first transition at that point whose mean Kane energy is 1 eV or more lies 0.45 eV higher.", "Some polarisation reaches 1 per μm at 3.52 eV, and at 3.61 eV all of them do, a spread of 0.09 eV. By axis, it is first reached at 3.52 eV across c and 3.61 eV along c.", "Up to 10 eV, the mean ε₂, smoothed, has peaks of 4.2 at 3.9 eV, 2.8 at 5.1 eV and 5.7 at 8.4 eV.", "Spin–orbit coupling, which is left out, narrows the least direct gap by 0.13 eV, and may move the onsets by as much."]}, "run_times": {"this_property": ["HSE06 single point with band energies (10 atoms, 36 k-points, bands at 3 k-points): 28 s on 16 vCPUs (AMD EPYC).", "r²SCAN+rVV10 single point with independent-particle optics, 2 runs (10 atoms, 48 k-points): 32 s (1 k-point for the optics, 27 empty bands) and 7.3 min (72 empty bands) on 4 vCPUs (AMD EPYC).", "Together these used 39 vCPU-minutes."]}}